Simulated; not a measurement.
{"series": "Capture at the (+1/0) level of Hf_In in bixbyite In₂O₃, alone and with a neighbouring defect", "what_changes": "the neighbour", "about": "These values are gathered from the members' own records, and the series may have further members that aren't given here. A pair of members is compared in the methods that have both. The methods disagree on it if two put it in opposite orders, each by more than any stated margin, and it's otherwise too close to tell if one is within that margin. Signs are counted likewise. A percentage is null where the mean size is within the margin. Agreement between methods doesn't show that they're right.", "quantities": [{"quantity": "the level above the valence band, in eV", "methods_and_checks": ["DFT, in supercells of 120 to 224 sites, with the screened hybrid HSE06, r²SCAN with 1/ε∞ of exact exchange (DD-r²SCAN), the middle-range hybrid HISS and plain r²SCAN. Each has its own band edges and its own curves, along the line between the two charges' minima. A small v is a vacancy. HSE06's levels passed their lab check, missing 55 measured ones, mostly in Si, Ge and GaN, by 0.13 eV on average (10% of the gap), while HISS's and r²SCAN's failed it. HSE06's differences within a host missed by 0.14 eV, nearly their own mean size, its only three in oxides were about 0.4 eV too shallow, and no gate oxide or silicon nitride was checked."], "members": [{"member": "Hf_In–v_In", "note": "It lies on site 2 of In's 2 kinds (6 O at a mean 2.19 Å in the crystal) and site 2 of In's 2 kinds (6 O at a mean 2.19 Å in the crystal). 0 is never the stable charge. Its own record has further notes.", "HSE06": 1.9, "DD-r²SCAN": 2.36, "HISS": 2.39, "r²SCAN": 1.05}, {"member": "Hf_In–N_O", "note": "It lies on site 2 of In's 2 kinds (6 O at a mean 2.19 Å in the crystal). Its own record has further notes.", "HSE06": 1.46, "DD-r²SCAN": 2.06, "HISS": 2.06, "r²SCAN": 0.82}, {"member": "Hf_In–O_i", "note": "It lies on site 2 of In's 2 kinds (6 O at a mean 2.19 Å in the crystal). 0 is never the stable charge. Its own record has further notes.", "HSE06": 2.39, "DD-r²SCAN": 2.71, "HISS": 2.96, "r²SCAN": 1.38}, {"member": "Hf_In–F_i", "note": "It lies on site 2 of In's 2 kinds (6 O at a mean 2.19 Å in the crystal). Its own record has further notes. The search for starts, in HSE06 or r²SCAN, met a state well under its own lowest Hf_In–F_i(+1), at this charge or another, in which the host had rearranged further or another defect had formed. That state wasn't taken as a start.", "HSE06": 0.71, "DD-r²SCAN": 1.25, "HISS": 1.2, "r²SCAN": 0.07}, {"member": "Hf_In–Mg_In", "note": "It lies on site 1 of In's 2 kinds (6 O at a mean 2.18 Å in the crystal) and site 2 of In's 2 kinds (6 O at a mean 2.19 Å in the crystal). Its own record has further notes. It's outside the gap in r²SCAN.", "DD-r²SCAN": 0.94, "HISS": 0.9, "r²SCAN": -0.06}, {"member": "Hf_In–Zn_In", "note": "It lies on site 2 of In's 2 kinds (6 O at a mean 2.19 Å in the crystal) and site 2 of In's 2 kinds (6 O at a mean 2.19 Å in the crystal). Its own record has further notes. The search for starts, in HSE06 or r²SCAN, met a state well under its own lowest Hf_In–Zn_In(+1), at this charge or another, in which the host had rearranged further or another defect had formed. That state wasn't taken as a start.", "HSE06": 0.47, "DD-r²SCAN": 0.98, "HISS": 0.92, "r²SCAN": 0.19}]}, {"quantity": "the mean of the two charges' relaxation energies, in eV", "methods_and_checks": ["DFT, in supercells of 120 to 224 sites, with the screened hybrid HSE06, r²SCAN with 1/ε∞ of exact exchange (DD-r²SCAN), the middle-range hybrid HISS and plain r²SCAN. Each has its own band edges and its own curves, along the line between the two charges' minima. A small v is a vacancy. These missed their lab check: 20 in HSE06, mostly in GaN, were too large by 0.17 eV on average (53% of their mean), as an offset and not a factor, though changes within a host were good to 28%."], "members": [{"member": "Hf_In–v_In", "note": "It lies on site 2 of In's 2 kinds (6 O at a mean 2.19 Å in the crystal) and site 2 of In's 2 kinds (6 O at a mean 2.19 Å in the crystal). 0 is never the stable charge. Its own record has further notes.", "HSE06": 1.44, "DD-r²SCAN": 1.52, "HISS": 1.61}, {"member": "Hf_In–N_O", "note": "It lies on site 2 of In's 2 kinds (6 O at a mean 2.19 Å in the crystal). Its own record has further notes.", "HSE06": 1.02, "HISS": 1.22}, {"member": "Hf_In–O_i", "note": "It lies on site 2 of In's 2 kinds (6 O at a mean 2.19 Å in the crystal). 0 is never the stable charge. Its own record has further notes. HSE06's, DD-r²SCAN's, HISS's and r²SCAN's rest on an extended curve."}, {"member": "Hf_In–F_i", "note": "It lies on site 2 of In's 2 kinds (6 O at a mean 2.19 Å in the crystal). Its own record has further notes. HSE06's, DD-r²SCAN's and r²SCAN's rest on an extended curve.", "HSE06": 1.34, "DD-r²SCAN": 1.49, "HISS": 1.56}, {"member": "Hf_In–Mg_In", "note": "It lies on site 1 of In's 2 kinds (6 O at a mean 2.18 Å in the crystal) and site 2 of In's 2 kinds (6 O at a mean 2.19 Å in the crystal). Its own record has further notes. HSE06's, DD-r²SCAN's and HISS's rest on an extended curve.", "HSE06": 1.0, "DD-r²SCAN": 1.2, "HISS": 1.36}, {"member": "Hf_In–Zn_In", "note": "It lies on site 2 of In's 2 kinds (6 O at a mean 2.19 Å in the crystal) and site 2 of In's 2 kinds (6 O at a mean 2.19 Å in the crystal). Its own record has further notes. r²SCAN's rests on an extended curve.", "DD-r²SCAN": 1.07, "HISS": 1.25, "r²SCAN": 0.44}]}, {"quantity": "the classical barrier to capturing an electron, in eV, where the level is in the gap and the curves give one under 2.5", "methods_and_checks": ["DFT, in supercells of 120 to 224 sites, with the screened hybrid HSE06, r²SCAN with 1/ε∞ of exact exchange (DD-r²SCAN), the middle-range hybrid HISS and plain r²SCAN. Each has its own band edges and its own curves, along the line between the two charges' minima. A small v is a vacancy. These missed their lab check: half of 16 in HSE06 were 0.12 to 2.3 eV where the measured activation energy is under 0.09, so a high one doesn't show that the real capture is slow."], "members": [{"member": "Hf_In–v_In", "note": "It lies on site 2 of In's 2 kinds (6 O at a mean 2.19 Å in the crystal) and site 2 of In's 2 kinds (6 O at a mean 2.19 Å in the crystal). 0 is never the stable charge. Its own record has further notes.", "DD-r²SCAN": 0.03, "HISS": 0.03, "r²SCAN": 0.09}, {"member": "Hf_In–N_O", "note": "It lies on site 2 of In's 2 kinds (6 O at a mean 2.19 Å in the crystal). Its own record has further notes.", "HSE06": 0.0, "DD-r²SCAN": 0.02, "HISS": 0.01, "r²SCAN": 0.0}, {"member": "Hf_In–O_i", "note": "It lies on site 2 of In's 2 kinds (6 O at a mean 2.19 Å in the crystal). 0 is never the stable charge. Its own record has further notes. HSE06's and r²SCAN's rest on an extended curve."}, {"member": "Hf_In–F_i", "note": "It lies on site 2 of In's 2 kinds (6 O at a mean 2.19 Å in the crystal). Its own record has further notes.", "HSE06": 0.03, "DD-r²SCAN": 0.09, "HISS": 0.09, "r²SCAN": 0.03}, {"member": "Hf_In–Mg_In", "note": "It lies on site 1 of In's 2 kinds (6 O at a mean 2.18 Å in the crystal) and site 2 of In's 2 kinds (6 O at a mean 2.19 Å in the crystal). Its own record has further notes."}, {"member": "Hf_In–Zn_In", "note": "It lies on site 2 of In's 2 kinds (6 O at a mean 2.19 Å in the crystal) and site 2 of In's 2 kinds (6 O at a mean 2.19 Å in the crystal). Its own record has further notes."}]}, {"quantity": "the classical barrier to capturing a hole, in eV, where the level is in the gap and the curves give one under 2.5", "methods_and_checks": ["DFT, in supercells of 120 to 224 sites, with the screened hybrid HSE06, r²SCAN with 1/ε∞ of exact exchange (DD-r²SCAN), the middle-range hybrid HISS and plain r²SCAN. Each has its own band edges and its own curves, along the line between the two charges' minima. A small v is a vacancy. These missed their lab check: half of 16 in HSE06 were 0.12 to 2.3 eV where the measured activation energy is under 0.09, so a high one doesn't show that the real capture is slow."], "members": [{"member": "Hf_In–v_In", "note": "It lies on site 2 of In's 2 kinds (6 O at a mean 2.19 Å in the crystal) and site 2 of In's 2 kinds (6 O at a mean 2.19 Å in the crystal). 0 is never the stable charge. Its own record has further notes. HSE06's, DD-r²SCAN's and r²SCAN's rest on an extended curve.", "HSE06": 0.05, "r²SCAN": 0.0}, {"member": "Hf_In–N_O", "note": "It lies on site 2 of In's 2 kinds (6 O at a mean 2.19 Å in the crystal). Its own record has further notes. r²SCAN's rests on an extended curve.", "r²SCAN": 0.0}, {"member": "Hf_In–O_i", "note": "It lies on site 2 of In's 2 kinds (6 O at a mean 2.19 Å in the crystal). 0 is never the stable charge. Its own record has further notes.", "HSE06": 0.02, "DD-r²SCAN": 0.0, "HISS": 0.01}, {"member": "Hf_In–F_i", "note": "It lies on site 2 of In's 2 kinds (6 O at a mean 2.19 Å in the crystal). Its own record has further notes. DD-r²SCAN's and r²SCAN's rest on an extended curve.", "HSE06": 0.07, "DD-r²SCAN": 0.01, "HISS": 0.02}, {"member": "Hf_In–Mg_In", "note": "It lies on site 1 of In's 2 kinds (6 O at a mean 2.18 Å in the crystal) and site 2 of In's 2 kinds (6 O at a mean 2.19 Å in the crystal). Its own record has further notes. HSE06's, DD-r²SCAN's and HISS's rest on an extended curve.", "HSE06": 0.06, "DD-r²SCAN": 0.0, "HISS": 0.03}, {"member": "Hf_In–Zn_In", "note": "It lies on site 2 of In's 2 kinds (6 O at a mean 2.19 Å in the crystal) and site 2 of In's 2 kinds (6 O at a mean 2.19 Å in the crystal). Its own record has further notes. DD-r²SCAN's, HISS's and r²SCAN's rest on an extended curve.", "HSE06": 0.01, "DD-r²SCAN": 0.04, "HISS": 0.03, "r²SCAN": 0.03}]}]}